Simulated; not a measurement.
{"formula": "Ca5Sn2", "space_group": "Ibam", "property": "magnetic ground state among collinear orders", "method": {"name": "r²SCAN", "program": "dft", "known_error": "On metals with no moment on V to Ni or in an f shell in our tests, it told rightly whether a magnet has a net moment or is an antiferromagnet in 4 of 7, gave moments to 7 of 18 that have no magnetic order, and made weak magnets' moments several times too large. Its competing phases and elements may have used any of our builds. Put on one zero, their energies agreed within 0.13 meV per atom in nine of ten, but about one magnetic run in fifty ended in another state."}, "notes": ["The moments are spins alone, and a site's is that within a sphere whose radius is about 0.4 of its atom's shortest bond.", "A label such as Ca1 counts that element's sites, in the structure's order.", "The values leave out spin–orbit coupling."], "caution": "Some of these results are doubtful; see the notes after them.", "values": {"magnetic_order": "antiferromagnetic", "kind_of_order_is_decided_in_this_method": true, "net_moment_μB_per_formula_unit": 0.0, "site_moments_μB": {"Ca1": [0.12, -0.12], "Ca2": [0.05, -0.05, 0.0], "Ca3": [0.08, -0.08]}, "list_of_orders": [{"order": "the ground state's order (spins opposed in half of the Ca1–Ca1 pairs at 3.47 Å, none at 8.37 Å and half at 8.79 Å)", "energy_meV_per_magnetic_atom": -5.2}, {"order": "spins opposed in none of the Ca1–Ca1 pairs at 3.47 Å, none at 8.37 Å and all at 8.79 Å (0.3 μB on Ca)", "energy_meV_per_magnetic_atom": -2.8}, {"order": "spins opposed in none of the Ca1–Ca1 pairs at 3.47 Å, all at 8.37 Å and half at 8.79 Å (0.3 μB on Ca)", "energy_meV_per_magnetic_atom": -2.6}, {"order": "parallel spins (0.3 μB on Ca)", "energy_meV_per_magnetic_atom": 0}]}, "structure": {"cell": {"a": 8.371, "b": 15.458, "c": 6.948}, "sites": [["Ca", "4a", 0, 0, 0.25], ["Ca", "8g", 0, 0.2272, 0.25], ["Ca", "8j", 0.1531, 0.4167, 0], ["Sn", "8j", 0.2233, 0.6278, 0]], "relaxed_in": "r²SCAN", "starting_structure": "a calculated one from the Alexandria database"}, "ground_state": {"method": "r²SCAN", "program": "dft", "energy_above_hull_meV_per_atom": 58}, "notes_on_the_results": {"notes": ["By their coarse meshes of k-points, the list's energies can be several meV off.", "Another structure of this formula, one from Alexandria in space group Cccm, lies 8 meV per atom below the crystal.", "Spins are opposed in half of the Ca1–Ca1 pairs at 3.47 Å and in 1/4 of the Ca1–Ca3 pairs at 3.62 Å. DFT often gives a metal weak moments that the real one lacks, so this one's may not be real.", "This is the lowest state found from nine collinear starts. The list's distances and energies, per magnetic atom, are from rougher runs with fewer k-points, on the structure relaxed from parallel spins. With the full k-points, and relaxed only where that promised a gain, this state lies 5.3 meV per magnetic atom below parallel spins. Relaxing this order promised next to no gain, so its structure is the one to which the parallel start relaxed. Most of the moment lies outside the spheres of the atoms that count as magnetic, so these energies aren't couplings between those atoms' spins. The list leaves out the state without moments, which lies at +73. The atoms that count as magnetic here are 3/5 of the Ca."]}}